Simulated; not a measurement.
{"formula": "Rb2Pd2NpSe4", "space_group": "C2/m", "property": "orbital make-up of the electronic states", "method": {"name": "r²SCAN+rVV10, with Löwdin's projections of the states", "program": "our DFT code", "known_error": "In our tests on 61 crystals, our DFT code and VASP agreed within 0.05 eV on a centre and 1 point on a share nine times in ten, but another choice of orbitals often changes a share by 10 to 60% of itself, and typically moves a centre by 0.1 eV, or by 0.3 for an early metal's d and 0.7 for a metal's p."}, "notes": ["Our DFT code projects the states on free atoms' orbitals, made orthogonal by Löwdin's method, and our own script averages over energy, so counts and shares are approximate.", "A shell's centre is the mean energy of the middle 80% of its filled states, over all its element's atoms, and its marks are the means around their 10% and 90% points. Its count includes its share of the bonds, so a formally empty shell has one too.", "Energies are from the Fermi level, and states are counted down to −12 eV, or −17 for Rb 4p, Np 6d and Se 4p. A shell may have gaps between its marks, so its centre is a mean and needn't be a level. Weight in a distant band can pull a mark far out, and the centre too.", "In reality the 5f states of Np are much changed by spin–orbit coupling and by correlation, which are left out, so their figures are only a rough guide.", "Densities of states are of both spins, and are converged to about 5%, except beside narrow peaks and in dips. Those at the Fermi level are averaged over about 0.1 eV, so beside a steep edge they take in its tail.", "The empty d shell of Rb isn't projected on, though those of Ca, Sr and Ba are. So the other atoms' figures take in part of that weight, and can read up to about a fifth higher than they would beside one of those three.", "The rest of the states lies in shells that aren't named, such as most elements' outer s, or in no orbital, as between the atoms. Most metals' empty p shells aren't projected on, so their neighbours' counts and shares take in part of that weight.", "The d shell of Np is wide enough to take in part of the neighbours' states, so its weight in the filled states and at the Fermi level can be too high.", "These states are calculated without spin–orbit coupling, which would split Rb 4p and Se 4p.", "The remaining notes are on the crystal's structure and ground state.", "A partly filled 5f shell has several states in r²SCAN, and a calculation can end in one that is up to 0.1 eV per atom above the lowest, with another gap and another ranking of the magnetic orders. In our tests, r²SCAN's volumes for metals with moments on uranium, plutonium or americium ran from 6% too small to 15% too large.", "The ground state's moments on neptunium are the spins alone, without the orbital moments that spin–orbit coupling brings. The real moments on neptunium, and their order, may be quite different, and in many such metals they vanish.", "DFT can miss strong correlation in the 5f bands of neptunium, so the real states at the Fermi level may be quite different.", "r²SCAN+rVV10 can give a metal moments that are too large, or that the real one lacks, and can choose the wrong order."], "caution": "The crystal's structure or ground state is in some doubt; see the notes after the results.", "values": {"filled_shells": {"Rb 4p": {"electrons_per_atom": 6.0, "centre_eV": -11.47, "lower_mark_eV": -11.8, "upper_mark_eV": -11.3}, "Pd 4d": {"electrons_per_atom": 9.2, "centre_eV": -2.57, "lower_mark_eV": -4.6, "upper_mark_eV": -0.7}, "Np 6d": {"electrons_per_atom": 2.4, "centre_eV": null, "lower_mark_eV": null, "upper_mark_eV": -1.1}, "Np 5f": {"electrons_per_atom": 4.0, "centre_eV": -0.99, "lower_mark_eV": -2.1, "upper_mark_eV": -0.4}, "Se 4p": {"electrons_per_atom": 4.6, "centre_eV": -2.97, "lower_mark_eV": -4.9, "upper_mark_eV": -0.7}}, "states_at_the_fermi_level_per_eV_per_atom": 0.41, "mean_states_per_eV_per_atom_in_ranges_from_the_fermi_level": {"−1.5 to 0 eV": 0.9, "−0.3 to 0 eV": 0.51, "0 to 0.3 eV": 0.44, "0 to 1.5 eV": 0.43}, "shares_at_the_fermi_level_percent": {"Se 4p": 42, "Pd 4d": 39, "Np 5f": 11, "Np 6d": 2, "the rest": 6}, "states_at_the_fermi_level_per_eV_per_atom_of_its_element": {"Pd 4d": 0.73, "Np 6d": 0.06, "Np 5f": 0.4, "Se 4p": 0.39}}, "structure": {"cell": {"a": 15.18, "b": 4.188, "c": 7.992, "beta": 108.89}, "sites": [["Rb", "4i", 0.1327, 0, 0.5693], ["Pd", "4i", 0.3107, 0, -0.0052], ["Np", "2a", 0, 0, 0], ["Se", "4i", 0.1955, 0, 0.175], ["Se", "4i", 0.4856, 0, 0.233]], "relaxed_in": "r²SCAN+rVV10", "starting_structure": "a calculated one from the Alexandria database"}, "ground_state": {"method": "r²SCAN+rVV10", "program": "our DFT code", "energy_above_hull_meV_per_atom": 70, "magnetic_order": "antiferromagnetic", "kind_of_order_is_decided_in_this_method": false}, "notes_on_the_results": {"notes": ["Part of Np 6d lies far down, among the s bands, which pull its lower mark down to −12.8 eV, and can pull its centre too, which comes out at −4.10 eV, so neither is given as a value.", "Within 1.5 eV of the Fermi level the density of states, per eV and atom and averaged over about 0.1 eV, is highest (1.14) at −0.70 eV. Within 1.5 eV of the Fermi level it is lowest (0.12) at +0.45 eV.", "The remaining notes are on the crystal's structure and ground state.", "The magnetic order is undecided, since the lowest states are too close to rank with confidence."]}, "run_times": {"this_property": ["Our DFT code, r²SCAN+rVV10 single point with density of states (18 atoms, 9×9×9 k-mesh, 16×16×16 k-mesh for the density of states, spin-polarised): 24 min on 16 vCPUs (Intel Xeon)."]}}